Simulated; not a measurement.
{"formula": "CoRhPd4", "space_group": "C2/m", "property": "plasma frequency and Fermi velocity", "method": {"name": "r²SCAN", "program": "The DFT code and BoltzTraP2 26.3.1", "known_error": "In our tests on 28 metals, its plasma frequencies missed the measured ones by 13% in the median and were mostly too high, most of all in the magnets Fe and FeSn, at 1.7 and 2.6 times the measured."}, "notes": ["BoltzTraP2 interpolated the bands from 2561 irreducible k-points. The sums over the Fermi surface are at 300 K, without spin–orbit coupling. The plasma frequency is Drude's, unscreened. All electrons are taken to have one mean free path λ, which isn't calculated. Correlations that make electrons heavier are left out.", "These are the figures of the magnetic order that is given, and can change much with that order.", "The remaining notes are on the crystal's structure and ground state.", "r²SCAN puts the magnetic metals Cr, Fe and Co too low in energy beside many of their compounds, so one that has been made can seem unstable, most of all where that element is among its competing phases.", "r²SCAN can give a metal moments that are too large, or that the real one lacks, and can choose the wrong order."], "caution": "The crystal's structure or ground state is in some doubt; see the notes after the results.", "values": {"plasma_frequency_eV": 4.92, "rms_fermi_velocity_1e5_m_per_s": 3.9, "resistivity_times_mean_free_path_1e-16_ohm_m2": 10.6, "lowest_plasma_frequency_eV": 4.37, "highest_plasma_frequency_eV": 5.78, "resistivity_times_mean_free_path_along_best_axis_1e-16_ohm_m2": 6.99, "resistivity_times_mean_free_path_along_worst_axis_1e-16_ohm_m2": 15.3, "spin_polarisation_of_current_percent": 46}, "structure": {"cell": {"a": 14.115, "b": 2.726, "c": 10.118, "beta": 118.23}, "sites": [["Co", "4i", 0.2387, 0, 0.3857], ["Rh", "4i", 0.0697, 0, 0.874], ["Pd", "4i", 0.1024, 0, 0.623], ["Pd", "4i", 0.2643, 0, 0.1273], ["Pd", "4i", 0.4012, 0, 0.8699], ["Pd", "4i", 0.4254, 0, 0.6255]], "relaxed_in": "r²SCAN", "starting_structure": "a calculated one from the Alexandria database"}, "ground_state": {"method": "r²SCAN", "program": "dft", "energy_above_hull_meV_per_atom": 79, "magnetic_order": "ferromagnetic"}, "notes_on_the_results": {"notes": ["The plasma frequency is 5.78 eV along b, 4.49 at 4° from a and 4.37 at 4° from the normal to the ab plane, with a root mean square of 4.92.", "The resistivity times λ is 6.99 × 10⁻¹⁶ Ω m² along b, 13.3 at 12° from c and 15.3 at 12° from the normal to the bc plane, with a harmonic mean of 10.6.", "The mean plasma frequency is 4.21 eV for the majority spin and 2.56 eV for the minority spin, which add in squares. In these sums the two spins have 0.15 and 0.72 states per eV and atom, with root-mean-square velocities of 7.97 and 2.23 × 10⁵ m/s. With one relaxation time, the current's spin polarisation is 46%, in favour of the majority spin.", "The remaining notes are on the crystal's structure and ground state.", "The ground state leaves out spin–orbit coupling, which is strong on Rh, and can change or remove the moments, and with them the order and any gap."]}, "run_times": {"this_property": ["r²SCAN single point with band energies, 21 runs (12 atoms, 500 k-points, spin-polarised): from 27 s to 2.0 min (both of those: bands at 160 k-points) on 16 vCPUs, summing to 25 min.", "BoltzTraP2, band interpolation and Boltzmann transport, 4 runs (12 atoms): from 36 s (33 bands, 119 irreducible k-points) to 82 s (36 bands, 2,561 irreducible k-points) on 4 vCPUs (AMD EPYC), summing to 3.8 min.", "Together these used 7.0 vCPU-hours."]}}